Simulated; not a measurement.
{"formula": "ZrFe4Ge2", "space_group": "Pnnm", "property": "band gap", "method": {"name": "HSE06, without phonons or spin–orbit coupling", "program": "dft", "known_error": "In our tests HSE06 closed several narrow gaps, of up to 0.3 eV, and an optical one of 0.75 eV. A zero can also be false where the real crystal has a lower symmetry."}, "notes": ["The remaining notes are on the crystal's structure and ground state.", "r²SCAN puts the magnetic metals Cr, Fe and Co too low in energy beside many of their compounds, so one that has been made can seem unstable, most of all where that element is among its competing phases.", "r²SCAN can give a metal moments that are too large, or that the real one lacks, and can choose the wrong order."], "values": {"band_gap_eV": 0.0}, "structure": {"cell": {"a": 6.558, "b": 7.505, "c": 4.052}, "sites": [["Zr", "2a", 0, 0, 0], ["Fe", "4g", 0.1392, 0.3751, 0], ["Fe", "4g", 0.4299, 0.147, 0], ["Ge", "4g", 0.2608, 0.6852, 0]], "relaxed_in": "r²SCAN", "starting_structure": "a calculated one, made by putting other elements into a structure from the Materials Project or the Crystallography Open Database and relaxing it with the learned potential PET-OMat"}, "ground_state": {"method": "r²SCAN", "program": "dft", "energy_above_hull_meV_per_atom": 42, "band_gap_eV": 0.0, "magnetic_order": "ferromagnetic"}, "notes_on_the_results": {"notes": ["Neither spin has a gap at the Fermi level in HSE06.", "The remaining notes are on the crystal's structure and ground state.", "The crystal's relaxation began in space group P4_2/mnm with 14 atoms in the primitive cell, and didn't keep that symmetry."]}, "run_times": {"this_property": ["HSE06 single point with band energies (14 atoms, 72 k-points, bands at 13 k-points, spin-polarised): 98 s on 16 vCPUs (AMD EPYC).", "HSE06 single point (14 atoms, 72 k-points, spin-polarised): 10 min on 16 vCPUs (AMD EPYC 7R43).", "Together these used 3.2 vCPU-hours."]}}